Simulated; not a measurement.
{"step": "a step that breaks O98–Al214, O129–Al232, Al136–O180, Al136–O256, Al151–O227, Al179–O189 and H257–H258 and forms In81–H257, Al116–O129, Al136–O189, O180–Al240 and O256–H258, which the search gave in place of Al–O + H₂ → Al–H + H–O", "site": "one of the stack's own Al–O bonds", "place": "2.4 Å into the amorphous Al₂O₃ from interface 1, the upper cation-terminated (001) face of InAs under Al₂O₃", "stack": "Al₂O₃ on In-terminated InAs(001)", "model": "The clean cell has 256 atoms and is 12.2 × 12.2 Å in the plane. It repeats 16 Å of InAs and 13 Å of amorphous Al₂O₃, with no vacuum. The cell is a periodic stack of 16 Å of InAs(001), at its own r²SCAN lattice in the plane, and 13 Å of amorphous Al₂O₃, of about 3.2 g/cm³. The channel's two faces have 34 In–O and 2 In–H bonds. The film has just enough oxygen to close every shell. The learned potentials NEP89 and PET-MAD melted the film and cooled it over about 140 ps, with restraints that kept the faces' chosen bonds, the layers and a small dipole, and kept it from crystallising. It was chosen from several such quenches for a clean gap and a weak field in the channel, in r²SCAN. r²SCAN made and undid 24 defects in it, to let it settle, and relaxed its atoms and its period. A real interface has many local structures, and this is only one model.", "method": "Plane-wave PAW DFT in our DFT code, with waves that fade out about a cutoff of 510 eV and end at 561, the one k-point (¼, ¼, ¼) and 0.01 eV of Gaussian smearing. A model of springs sketched routes for this step, with its possible partners and the sides from which they meet. A learned potential followed those, and proposed 2 routes. The meta-GGA r²SCAN took a single point at each one's top, and relaxed the ends of each, with all atoms free in a fixed lattice. It ran a climbing-image nudged elastic band of five inner images on 1 of them. The screened hybrid HSE06 then relaxed that route's ends and band again. The values in the double range-separated hybrid HISS are single points on HSE06's structures. The values in r²SCAN+rVV10 and the GGA RPBE are single points on r²SCAN's structures. The periodic images of each stage's fitted dipole are removed by this study's own model of layered dielectrics. Every functional's start, top and end were solved with a search for lower electronic states. This is one step at one site of one model, and another mechanism can be lower. The energies have no vibrations, tunnelling or temperature.", "known_errors": "Against 10 measured activation energies of H₂'s reaction with dangling bonds and of the H's loss, with zero-point terms, HSE06 was 0.35 eV off on average (16% of their size). That missed our marks, but beat predicting no change between like cases. The others' mean misses were: HISS 0.36 eV (17%), r²SCAN 0.39 eV (18%). At the Si and Ge of a channel, its barriers counted from H₂ in the gas were on average 0.33 eV too low (21%), and its energies to free an H atom 0.48 eV too high (18%). Some of the measured barriers count from H₂ dissolved in the oxide, which could move that first error by 0.1 eV (6%) either way. Those are all in Si, SiGe, SiC or SiO₂, and no other material's, passivant's or step's energy was checked. In 162 cases drawn at random, a wider search from another seed found a top over 0.1 eV lower in r²SCAN for 11, by up to 1.05 eV (65% of its barrier). In 124 cases, VASP's r²SCAN barrier on the same structures differed by 0.01 eV on average (0.9%).", "notes": ["The path was begun for the named step, so a more direct one between these ends can be much lower.", "In HSE06 and r²SCAN no part of the molecule ends on the bond's own Al136.", "In HSE06 the program warned that an end may lie above its minimum, which would make the barrier from it too low.", "The two paths differ in whether Al151–O227 changes, so some of the functionals' spread may come from that.", "HSE06's band came to another top than r²SCAN's, with an atom over 0.7 Å away. So their barriers differ by the route as well as by the functional, and the top's vibrations aren't those of HSE06's."], "conventions": "The reaction energy is the end's less the start's. Each is this route's own local minimum, with the reactants or the products side by side, and their lowest form can lie well under it. Atoms keep their numbers in the clean stack, but for added ones and the site's own H, which follow those, and z runs across the layers. Each near atom is given in one periodic image, so a bond may cross the cell's edge. An IAO charge is an atom's charge in our DFT code's intrinsic atomic orbitals.", "bonds_in_HSE06": {"broken": ["O98–Al214", "O129–Al232", "Al136–O180", "Al136–O256", "Al151–O227", "Al179–O189", "H257–H258"], "formed": ["In81–H257", "Al116–O129", "Al136–O189", "O180–Al240", "O256–H258"]}, "barrier_eV": {"HSE06": 0.44, "HISS": 0.6, "r²SCAN": 1.03, "r²SCAN+rVV10": 1.04, "RPBE": 1.03}, "reverse_barrier_eV": {"HSE06": 0.38, "HISS": 0.46, "r²SCAN": 0.87, "r²SCAN+rVV10": 0.89, "RPBE": 0.93}, "reaction_energy_eV": {"HSE06": 0.07, "HISS": 0.14, "r²SCAN": 0.16, "r²SCAN+rVV10": 0.15, "RPBE": 0.1}, "eV over the neutral site alone and H₂ in the gas": {"start": {"HSE06": 0.52, "HISS": 0.5, "r²SCAN": 0.44, "r²SCAN+rVV10": 0.33, "RPBE": 0.77}, "top": {"HSE06": 0.96, "HISS": 1.11, "r²SCAN": 1.47, "r²SCAN+rVV10": 1.36, "RPBE": 1.8}, "end": {"HSE06": 0.59, "HISS": 0.65, "r²SCAN": 0.6, "r²SCAN+rVV10": 0.48, "RPBE": 0.87}}, "agreement_of_the_functionals": {"all_give_the_reaction_energy_one_sign": true}, "paths": {"HSE06": {"distance_along_it_angstrom": [0.0, 1.41, 2.31, 3.73, 5.22, 6.62, 7.91], "uncorrected_energy_eV": [0.0, -0.04, -0.01, 0.12, -0.01, 0.46, 0.09], "lengths_angstrom": {"In81–H257": [2.95, 2.63, 2.82, 2.76, 2.58, 2.01, 1.76], "O98–Al214": [2.13, 2.16, 2.25, 2.69, 2.83, 2.78, 2.86], "Al116–O129": [2.8, 2.01, 2.01, 1.98, 1.97, 1.97, 1.97], "O129–Al232": [2.19, 2.93, 2.9, 2.92, 3.02, 3.04, 3.08], "Al136–O180": [1.88, 1.9, 1.91, 2.0, 2.35, 2.44, 2.57], "Al136–O189": [2.87, 2.82, 2.75, 1.95, 1.83, 1.82, 1.8], "Al136–O256": [1.88, 1.87, 1.88, 2.74, 3.28, 3.24, 3.44], "Al136–H257": [3.67, 3.46, 3.57, 4.01, 3.58, 2.85, 2.76], "Al151–O227": [2.18, 2.18, 2.44, 2.16, 2.6, 2.74, 2.77], "Al179–O189": [1.97, 2.07, 2.2, 2.71, 2.78, 2.73, 2.7], "O180–Al240": [2.88, 2.98, 2.93, 2.55, 2.06, 2.05, 2.03], "O256–H258": [2.32, 2.5, 2.25, 2.26, 2.15, 1.29, 0.97], "H257–H258": [0.74, 0.75, 0.74, 0.75, 0.75, 0.94, 2.03]}}, "r²SCAN": {"distance_along_it_angstrom": [0.0, 0.86, 1.74, 2.88, 3.79, 5.37, 7.04], "uncorrected_energy_eV": [0.0, 0.0, 0.0, 0.27, 1.04, 0.54, 0.18], "lengths_angstrom": {"In81–H257": [2.95, 2.6, 2.86, 2.23, 1.86, 1.79, 1.76], "O98–Al214": [2.14, 2.14, 2.14, 2.14, 2.16, 2.61, 2.87], "Al116–O129": [2.81, 2.81, 2.82, 2.87, 2.87, 2.42, 1.98], "O129–Al232": [2.16, 2.17, 2.15, 2.14, 2.16, 2.63, 3.07], "Al136–O180": [1.89, 1.89, 1.89, 1.88, 1.86, 2.04, 2.62], "Al136–O189": [2.87, 2.88, 2.87, 2.83, 2.58, 1.88, 1.8], "Al136–O256": [1.88, 1.87, 1.88, 1.93, 2.31, 3.17, 3.45], "Al136–H257": [3.62, 3.4, 3.57, 3.01, 2.92, 3.07, 2.74], "Al179–O189": [1.97, 1.97, 1.97, 1.96, 1.98, 2.6, 2.71], "O180–Al240": [2.86, 2.86, 2.85, 2.81, 2.77, 2.44, 2.02], "O256–H258": [2.33, 2.53, 2.27, 1.86, 1.12, 1.0, 0.98], "H257–H258": [0.74, 0.75, 0.74, 0.75, 1.09, 1.41, 2.02]}}}, "hydrogen's_vibrations_in_r²SCAN": {"moving_atoms_with_all_others_held": ["H257", "H258"], "harmonic_modes_per_cm": {"start": [217, 329, 370, 528, 595, 4354], "top": [456, 725, 874, 1176, 1418, 1850], "end": [504, 584, 777, 928, 1642, 3407], "H₂ in the gas": [4437]}, "note": "The top's unstable mode needs atoms that are held here, so it isn't among these, and the top's zero-point term keeps a mode too many.", "zero_point_energy_to_add_eV": {"barrier": {"H": 0.007, "D": 0.005}, "top_over_H₂_in_the_gas": {"H": 0.13, "D": 0.09}, "reverse_barrier": {"H": -0.083, "D": -0.059}, "reaction_energy": {"H": 0.09, "D": 0.064}}}, "rates": {"about": "Estimates as (kT/h) exp(−barrier/kT), with any zero-point term above, and with no entropy or tunnelling. They are for atoms that already lie as at that end, so the supply of a reactant isn't in them. A barrier under 0.15 eV has none, nor has a path with no top between its ends, or an end that is held or that lies over a dip. The isotope ratio is from the harmonic partition functions of the modes above. An error of 0.1 eV is a factor of 18 at 125 °C, and of 6 at 400 °C.", "forward at 125 °C": {"log10_per_second": {"HSE06": 7.3, "HISS": 5.2, "r²SCAN": -0.2, "r²SCAN+rVV10": -0.3, "RPBE": -0.2}, "rate_over_that_with_D_for_every_moving_H": 1.6}, "forward at 400 °C": {"log10_per_second": {"HSE06": 9.8, "HISS": 8.6, "r²SCAN": 5.4, "r²SCAN+rVV10": 5.3, "RPBE": 5.4}, "rate_over_that_with_D_for_every_moving_H": 1.5}, "reverse at 125 °C": {"log10_per_second": {"HSE06": 9.2, "HISS": 8.1, "r²SCAN": 3.0, "r²SCAN+rVV10": 2.7, "RPBE": 2.2}, "rate_over_that_with_D_for_every_moving_H": 2.1}, "reverse at 400 °C": {"log10_per_second": {"HSE06": 10.9, "HISS": 10.3, "r²SCAN": 7.3, "r²SCAN+rVV10": 7.1, "RPBE": 6.8}, "rate_over_that_with_D_for_every_moving_H": 1.5}}, "electrons_in_HSE06": {"gap of InAs, eV": 0.25, "start": {"iao_charges": {"H257": 0.03, "H258": 0.02, "Al136": 1.32, "O256": -0.91}}, "top": {"iao_charges": {"H257": -0.21, "H258": 0.24, "Al136": 1.33, "O256": -0.86}}, "end": {"iao_charges": {"H257": -0.22, "H258": 0.4, "Al136": 1.31, "O256": -0.79}}}, "ends_in_HSE06": {"start": [{"atom": "H257", "bonds_angstrom": {"H258": 0.744}}, {"atom": "H258", "bonds_angstrom": {"H257": 0.744}}, {"atom": "Al136", "bonds_angstrom": {"O215": 1.738, "O256": 1.879, "O180": 1.88, "O170": 1.891, "O98": 1.898}}, {"atom": "O256", "bonds_angstrom": {"Al188": 1.725, "Al214": 1.794, "Al136": 1.879}, "bond_angles_degrees": [105.0, 123.3, 129.6]}], "end": [{"atom": "H257", "bonds_angstrom": {"In81": 1.755}}, {"atom": "H258", "bonds_angstrom": {"O256": 0.973}}, {"atom": "Al136", "bonds_angstrom": {"O215": 1.691, "O98": 1.79, "O189": 1.797, "O170": 1.96}, "bond_angles_degrees": [91.1, 103.1, 104.6, 107.0, 122.2, 130.3]}, {"atom": "O256", "bonds_angstrom": {"H258": 0.973, "Al188": 1.753, "Al214": 1.796}, "bond_angles_degrees": [104.7, 115.6, 129.3]}]}, "near_atoms_in_HSE06_angstrom": {"start": {"H258": [-0.02, -0.38, -1.03], "H257": [-0.38, -0.8, -1.53], "O256": [-0.89, 0.14, 1.05], "Al188": [-0.8, -1.58, 1.1], "O98": [-0.57, 2.3, -0.05], "O190": [0.96, -1.83, 1.31], "Al214": [-2.25, 1.03, 0.3], "Al136": [0.48, 1.41, 1.27], "O97": [-2.31, 1.03, -1.47], "O170": [1.12, 0.62, 2.85], "In81": [2.56, -0.93, -1.79], "O215": [1.95, 1.43, 0.34], "O227": [-0.97, -2.84, -0.1], "O91": [1.54, -2.69, -1.26], "Al151": [1.11, -3.34, 0.33], "As78": [1.23, 0.93, -3.31], "O244": [-2.78, 2.47, 1.25], "O252": [-3.5, -0.25, 0.42], "O254": [-1.45, -2.32, 2.5], "Al134": [-1.28, 3.43, 1.09], "O93": [3.9, -0.26, -0.26], "In88": [-0.21, -3.48, -2.39], "O180": [-0.3, 2.71, 2.39], "Al179": [0.59, 2.08, 3.9], "Al194": [3.63, 1.34, 0.45], "As79": [-1.95, -1.9, -3.52], "O189": [2.03, 3.09, 3.01], "Al116": [3.54, 2.49, 3.56], "Al240": [1.63, 4.73, 3.08], "O129": [1.48, 2.66, 5.45], "Al232": [0.93, 4.67, 6.11]}, "top, those over 0.1 Å from the start": {"H258": [0.0, 0.0, 0.0], "H257": [0.73, -0.09, -0.58], "O256": [-0.98, -0.06, 0.84], "Al188": [-0.9, -1.76, 1.03], "O98": [-0.08, 2.43, 0.2], "O190": [0.87, -1.99, 1.29], "Al214": [-2.38, 0.9, 0.45], "Al136": [1.41, 2.1, 1.12], "O97": [-2.28, 1.16, -1.27], "O170": [1.21, 0.77, 2.49], "In81": [2.32, -0.75, -1.64], "O215": [2.53, 1.73, -0.11], "O227": [-1.33, -2.82, -0.26], "Al151": [1.27, -3.43, 0.33], "As78": [1.16, 1.01, -3.34], "O244": [-2.53, 2.35, 1.47], "O252": [-3.71, -0.24, 0.5], "Al134": [-1.1, 3.39, 1.26], "O93": [4.02, -0.38, -0.33], "O180": [-0.06, 3.22, 2.7], "Al179": [0.49, 1.9, 3.77], "Al194": [4.08, 1.25, 0.35], "O189": [2.34, 3.2, 2.24], "Al116": [3.38, 2.4, 3.48], "Al240": [1.46, 4.56, 2.97], "O129": [1.86, 2.46, 4.73], "Al232": [0.81, 4.96, 6.13]}, "end, those over 0.1 Å from the start": {"H258": [-0.36, 0.51, 0.76], "H257": [1.16, -0.19, -0.4], "O256": [-1.13, -0.02, 1.01], "Al188": [-0.89, -1.76, 1.02], "O98": [-0.03, 2.27, 0.24], "O190": [0.85, -2.0, 1.27], "Al214": [-2.55, 0.93, 0.45], "Al136": [1.56, 2.12, 1.05], "O97": [-2.28, 1.11, -1.25], "O170": [1.23, 0.76, 2.42], "In81": [2.32, -0.8, -1.58], "O215": [2.71, 1.91, -0.17], "O227": [-1.36, -2.77, -0.27], "O91": [1.49, -2.83, -1.27], "Al151": [1.25, -3.47, 0.32], "As78": [1.15, 0.99, -3.37], "O244": [-2.55, 2.36, 1.46], "O252": [-3.78, -0.27, 0.5], "Al134": [-1.06, 3.32, 1.25], "O93": [4.14, -0.34, -0.34], "O180": [-0.07, 3.22, 2.72], "Al179": [0.52, 1.89, 3.74], "Al194": [4.2, 1.27, 0.31], "O189": [2.35, 3.2, 2.25], "Al116": [3.42, 2.41, 3.48], "Al240": [1.44, 4.55, 2.98], "O129": [1.88, 2.44, 4.71], "Al232": [0.83, 4.96, 6.14]}}, "run_times": ["r²SCAN relaxation in our DFT code (256 atoms): 126 s on 16 vCPUs (AMD EPYC).", "r²SCAN single point with a search for lower states in our DFT code, 4 runs (256 to 258 atoms): 127 to 408 s each on 32 vCPUs (AMD EPYC, Intel Xeon).", "sketches of the reaction's routes from a model of springs: 4 s on 2 vCPUs (AMD EPYC).", "searches for saddles and their ends with a learned potential, and not DFT (258 atoms): 21 s on one shared H100.", "r²SCAN single point in our DFT code, 2 runs (258 atoms): 72 to 177 s each on 16 vCPUs (AMD EPYC, Intel Xeon).", "r²SCAN relaxation of a reaction's end in our DFT code, 4 runs (258 atoms): 201 to 429 s each on 16 vCPUs (AMD EPYC, AMD EPYC 9755).", "r²SCAN elastic band in our DFT code (258 atoms): 1,007 s on 32 vCPUs (Intel Xeon).", "HSE06 relaxation in our DFT code (256 atoms): 28 s on one H100.", "HSE06 single point with a search for lower states in our DFT code (256 atoms): 52 s on one H200.", "HSE06 relaxation of a reaction's end in our DFT code, 2 runs (258 atoms): 351 to 586 s each on 32 vCPUs (AMD EPYC, Intel Xeon).", "HSE06 elastic band in our DFT code (258 atoms): 193 s on one H100.", "HSE06 single point with a search for lower states in our DFT code, 3 runs (258 atoms): 49 s each on one H100.", "HISS single point with a search for lower states in our DFT code, 3 runs (258 atoms): 63 s each on one H100.", "HISS single point with a search for lower states in our DFT code (256 atoms): 79 s on one H200.", "RPBE single point with a search for lower states in our DFT code, 3 runs (258 atoms): 95 to 126 s each on 32 vCPUs (AMD EPYC, AMD EPYC 9755).", "RPBE single point with a search for lower states in our DFT code (256 atoms): 12 s on one H100.", "r²SCAN+rVV10 single point with a search for lower states in our DFT code, 3 runs (258 atoms): 114 to 157 s each on 32 vCPUs (AMD EPYC).", "r²SCAN+rVV10 single point with a search for lower states in our DFT code (256 atoms): 14 s on one H100.", "r²SCAN displacements of hydrogen in our DFT code, 3 runs (258 atoms): 412 to 1,345 s each on 16 vCPUs (AMD EPYC, Intel Xeon)."]}